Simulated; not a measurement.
{"fragment": "Cp", "formula": "C5H5", "abbreviations": {"Cp": "cyclopentadienyl, C5H5"}, "face": "Mo(321)", "about": "Part of a network of reactions for the thermal atomic layer deposition of Mo on itself. The slab was cut from the crystal at rev-vdW-DF2's lattice (a = 3.149 Å), and is 8.2 Å thick, with its lowest 45% of atoms held. It has narrow (110) terraces, between close-packed steps. In rev-vdW-DF2's tests of this slab with Cl, CO and an adatom, a finer k-mesh than the energies' moved an energy of adsorption by up to 0.02 eV (0.9%), a wider cell (where the site was the same) by 0.010 eV (0.5%), and more held layers by 0.007 eV (0.4%), where the percentages are of those energies' mean size.", "method": "Plane-wave PAW DFT. rev-vdW-DF2 made the structures and vibrations, from starts that learned potentials proposed, and r²SCAN+rVV10, optB88-vdW and RPBE are single points on those structures. optB88-vdW is close kin to rev-vdW-DF2, so their agreement shows little, and RPBE has no dispersion, so it binds large fragments too weakly. A star marks what is adsorbed. Each fragment is alone in its cell on a clean face, where a film that grows is crowded and rough. Energies are electronic, with no zero-point energy unless they say so. The slab is Mo66, with its lowest 30 atoms held, in a cell of 1.11 nm² by 25 Å, with a dipole correction. Its k-mesh is 2×2 shifted for structures and 3×3 for energies, which are extrapolated from a Gaussian smearing of 0.2 eV. Each energy had a search for lower electronic states. rev-vdW-DF2's also tested for a magnet, and the other methods have spin only where it found one. Free molecules and solids were relaxed in rev-vdW-DF2 too, in cells and meshes of their own, and each method has one cutoff for them and the slab. Atoms count as bonded within 1.22 times the sum of their covalent radii plus 0.1 Å, and hollows of different stacking aren't told apart. Wavenumbers are with the slab held still, so by the reduced mass the stretch of a bond to one of its atoms is too low, by up to about half where that atom is much the lighter.", "search": "The learned potential PET-MAD relaxed 112 starts, which were made by docking it at random sites. It then tried 96 changes to the lowest. Another learned potential relaxed 144 more starts. DFT relaxed 5 of the proposed structures.", "known_errors": ["Against 9 binding energies of H, O and small molecules on Ru, Rh and Ir, derived from measurements, the mean absolute error was 0.33 eV (29% of the mean size) in rev-vdW-DF2, 0.49 (43%) in r²SCAN+rVV10, 0.33 (29%) in optB88-vdW and 0.29 (25%) in RPBE. In rev-vdW-DF2, all of them were too strong. RPBE's error is mostly that of NH₃ and two alkanes, which it binds too weakly or not at all. In rev-vdW-DF2, 7 differences between them of over 0.2 eV (0.61 on average) were 25% off, and 100% had the right sign. So rev-vdW-DF2 missed our pass mark (0.2 eV and 25%, with differences under 50% off and 85% right in sign). Trends between faces are barely tested. No measured case had a halogen, a precursor or a large ligand, or was on Mo or a compound.", "A random 75 early fragments were searched again, about three times as hard and from another seed. In rev-vdW-DF2 that found a state over 0.1 eV lower (3% of a mean formation energy) in 6 of them, by at most 0.8 eV. The larger ones among them had had about 50 to 65 starts on PET-MAD, where later ones have 112."], "first_starts_that_became_something_else_on_PET-MAD": {"cyclo[CCCHCHCH]* + 2 H*": 2, "cyclo[CCHCHCHCH]* + H*": 2}, "formation_energy_eV": {"reaction": "5 CH4(g) → (Cp)* + 7.5 H2(g)", "rev-vdW-DF2": 3.1, "r²SCAN+rVV10": 3.54, "optB88-vdW": 3.16, "RPBE": 4.66, "range": "1.56 eV, 43% of their mean size (0.44 eV without RPBE)", "signs": "agree"}, "in_rev-vdW-DF2": {"bonded": "C to 1 Mo (×4); C to 2 Mo", "bonds_to_the_slab_Å": {"C1–Mo(s)": [2.34], "C3–Mo(s)": [2.29, 2.52], "C5–Mo(s)": [2.34], "C7–Mo(s)": [2.38], "C9–Mo(s)": [2.39]}, "own_bonds_Å": {"C1–C3": 1.45, "C3–C5": 1.44, "C5–C7": 1.42, "C1–C9": 1.42, "C7–C9": 1.43}, "bader_charge_e": -0.52, "bader_charges_e": {"C1": -0.13, "C3": -0.26, "C5": -0.12, "C7": -0.15, "C9": -0.14}, "work_function_eV": {"clean": 4.45, "with_it": 3.99}, "d_band_centre_of_the_bonded_atoms_when_clean_eV": -0.15, "largest_move_of_a_slab_atom_Å": 0.23, "wavenumbers_cm-1": "58 74 109 254 316 321 568 575 759 770 790 804 813 858 905 937 980 1023 1040 1077 1216 1308 1338 1381 1384 2797 3102 3117 3134 3140", "poses_and_their_eV_above_it_on_the_structures_mesh": [["C to 1 Mo (×4); C to 2 Mo", 0.0], ["C to 2 Mo; C to 1 Mo (×4)", 0.0], ["C to 1 Mo; C to 2 Mo (×4)", 0.31]], "structure_Å": "C1 0.00 0.00 2.29; H2 -0.41 -1.00 2.43; C3 1.39 0.32 2.05; H4 2.24 -0.38 2.19; C5 1.51 1.76 2.05; H6 2.43 2.32 1.93; C7 0.21 2.31 2.27; H8 -0.02 3.37 2.35; C9 -0.71 1.23 2.42; H10 -1.78 1.32 2.64; Mo(s) 0.22 1.08 0.23; Mo(s) 2.28 -0.86 0.01"}, "run_times": ["a search for a fragment's poses with the learned potential PET-MAD (76 atoms): 343 s on 16 vCPUs (Intel Xeon).", "relaxations with a learned potential, and not DFT (76 atoms): 21 s on one shared H100.", "rev-vdW-DF2 relaxation of a slab, 6 runs (66 to 76 atoms): 29 to 501 s each on 16 vCPUs (AMD EPYC, Intel Xeon).", "rev-vdW-DF2 single point on a slab, with a search for lower electronic states, 3 runs (66 to 76 atoms): 16 to 310 s each on 16 vCPUs (AMD EPYC).", "r²SCAN+rVV10 single point on a slab, with a search for lower electronic states, 2 runs (66 to 76 atoms): 117 to 166 s each on 16 vCPUs (AMD EPYC).", "optB88-vdW single point on a slab, with a search for lower electronic states, 2 runs (66 to 76 atoms): 36 to 58 s each on 16 vCPUs (AMD EPYC).", "RPBE single point on a slab, with a search for lower electronic states, 2 runs (66 to 76 atoms): 34 to 45 s each on 16 vCPUs (AMD EPYC).", "rev-vdW-DF2 force constants of an adsorbate by finite differences in the DFT code, 2 runs (76 atoms): 483 to 969 s each on 16 vCPUs (AMD EPYC, Intel Xeon)."]}